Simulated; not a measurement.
{"material": "amorphous In₅₄Zn₃₃Ga₁₃ oxide", "family": "amorphous oxide semiconductors", "design": {"base": "In", "second": "Zn", "second_percent": 33, "third": "Ga", "third_percent": 13, "fourth": null, "fourth_percent": 0}, "nominal_atomic_percent": {"Ga": 5.57, "In": 23.13, "O": 57.17, "Zn": 14.13}, "method": "One cell of this glass, which learned potentials quenched from the melt and DFT then relaxed. One cell's values scatter about the glass's. Springs kept the hot anions from pairing. So fast a quench leaves more disorder than a real glass has, and the composition may really crystallise or unmix. VASP then calculated the cells in r²SCAN+rVV10 at one k-point, without spin. A cell counts as relaxed if no force is over 0.15 eV/Å. A learned potential proposes how the ions follow a strain or a field, and directions in which it slides are pinned. That can leave one cell's modulus a fifth too high. The moduli are Voigt's averages, an upper bound. Neighbours are counted within 1.32 times the cation's usual distance to its three nearest anions, and their means are over the cations. The mean bond length averages each kind of bond's median. The formation energy is from the elements' crystals and molecules, whose runs had their own cutoff and k-meshes, with no correction. The electrons' responses are plain r²SCAN's. ε∞ is from our DFT code, by perturbation theory on a 3×3×3 mesh, with the cells as VASP had relaxed them. The ions' part of κ is VASP's, with Born charges from a finite field at one k-point. The spectrum is VASP's, of independent electrons on a 3×3×3 mesh, with the empty bands raised by HSE06's shift. Tauc's line is fitted where α is 30,000 to 200,000 per cm, and no gap is given where it ends well below the cells' lowest transitions. The index is at 633 nm, from our DFT code's ε∞, with that spectrum's dispersion.", "check_against_measurements": {"summary": "Against measurements on dense films and bulk glasses of oxides and oxynitrides, this method's mean error, and its root-mean-square error in a change, were: density 1% low and 5% (45 cases); Young's modulus 18% low and 21% (29 cases); index 1% high and 3% (34 cases); dielectric constant κ 3% low and 37% (76 cases); Tauc gap 13% low and 23% (31 cases, and 1 with no value). Over amorphous materials of all sorts, they were 1% high and 2% for 50 bond lengths, and 1% high and 13% for 53 coordination numbers. No formation energy or thermal conductivity was compared. Those cases had ε∞ from VASP's finite field at one k-point, so the index and κ with our DFT code's ε∞ haven't been compared with measurements.", "properties": {"density": {"bar": "met", "least_change_taken_as_resolved": "12%"}, "Young's modulus": {"bar": "missed, with an error in a change of 21% (23% among films), against a bar of 11% and 64% for predicting no change", "least_change_taken_as_resolved": "26%"}, "refractive index": {"bar": "missed, with an error in a change of 4.1% among films, against a bar of 3.5% and 19% for predicting no change", "least_change_taken_as_resolved": "7%"}, "dielectric constant κ": {"bar": "missed, with an error in a change of 37% (45% among films), against a bar of 15% and 90% for predicting no change", "least_change_taken_as_resolved": "57%"}, "mean bond length": {"bar": "missed, with an error in a change of 2.7% among films, against a bar of 2% and 22% for predicting no change", "least_change_taken_as_resolved": "4%"}, "mean coordination number": {"bar": "missed, with an error in a change of 13% (15% among films), against a bar of 10% and 69% for predicting no change", "least_change_taken_as_resolved": "17%"}}}, "atoms_in_the_cell": {"Ga": 6, "In": 24, "O": 59, "Zn": 14}, "density_g_per_cm3": 6.334, "youngs_modulus_gpa": 74.744, "mean_coordination": 5.045, "mean_bond_length_angstrom": 2.085, "formation_energy_ev_per_atom": -1.711, "static_dielectric_constant": 16.812, "refractive_index": 2.167, "bulk_modulus_gpa": 97.745, "shear_modulus_gpa": 27.228, "electronic_dielectric_constant": 4.399, "hse06_gap_between_levels_at_gamma_ev": 2.079, "failures": [], "structure_from_the_learned_potential": {"cubic_cell_side_angstrom": 10.986, "positions_angstrom": {"Ga": [[0.721, 6.688, 4.079], [6.303, 5.465, 9.281], [3.224, 6.652, 5.606], [6.741, 0.729, 5.689], [7.948, 5.37, 4.372], [10.714, 3.705, 4.947]], "In": [[7.711, 10.906, 0.298], [6.52, 8.677, 8.903], [4.228, 10.647, 6.941], [10.622, 0.677, 3.245], [10.439, 1.703, 0.01], [2.97, 7.678, 8.941], [0.068, 4.721, 9.428], [4.28, 1.565, 1.68], [2.84, 1.927, 9.604], [0.35, 1.668, 7.549], [3.27, 4.836, 10.385], [2.425, 7.22, 1.189], [0.86, 9.709, 6.2], [7.982, 2.389, 3.151], [6.052, 8.414, 5.388], [1.749, 10.25, 0.615], [4.809, 3.495, 4.576], [2.561, 1.282, 4.792], [7.564, 7.026, 0.98], [10.525, 9.688, 9.003], [10.303, 4.969, 1.891], [8.835, 7.17, 7.282], [10.278, 8.406, 1.637], [5.758, 4.486, 1.375]], "O": [[6.553, 10.083, 6.602], [3.663, 5.477, 4.204], [2.029, 3.757, 8.901], [6.558, 6.095, 2.643], [3.15, 8.71, 10.848], [1.961, 7.859, 4.882], [0.954, 1.054, 9.514], [1.161, 10.744, 4.383], [7.853, 7.106, 5.315], [7.068, 0.593, 3.905], [6.659, 4.103, 8.044], [2.492, 6.261, 7.281], [10.026, 6.921, 3.379], [9.179, 4.574, 5.671], [6.111, 7.973, 10.836], [8.832, 1.266, 1.572], [8.499, 4.383, 2.86], [2.249, 0.388, 6.734], [4.465, 9.206, 8.484], [0.701, 0.875, 1.488], [9.634, 2.018, 4.49], [5.747, 10.868, 1.254], [0.09, 9.263, 10.87], [10.43, 8.076, 6.091], [10.733, 3.748, 0.211], [4.207, 3.883, 6.603], [3.5, 0.188, 3.057], [6.98, 6.774, 8.146], [9.698, 9.762, 3.435], [4.439, 1.22, 8.472], [3.918, 5.526, 1.345], [6.396, 8.871, 3.431], [1.17, 2.797, 5.947], [3.221, 2.774, 3.425], [3.357, 0.466, 0.051], [7.505, 1.687, 7.05], [10.326, 6.232, 8.315], [1.285, 8.736, 8.052], [4.53, 5.96, 9.227], [8.606, 8.987, 8.387], [1.305, 8.815, 2.168], [7.029, 5.136, 10.907], [0.846, 5.367, 5.364], [9.585, 6.583, 0.742], [10.076, 3.181, 8.247], [6.655, 10.711, 9.495], [3.918, 8.229, 2.455], [1.297, 5.973, 2.413], [1.751, 6.253, 10.298], [0.36, 3.642, 3.196], [10.314, 10.887, 7.225], [9.226, 0.421, 9.859], [4.925, 6.954, 6.203], [4.19, 9.576, 5.142], [5.87, 2.825, 2.579], [8.293, 9.097, 1.224], [4.161, 3.047, 0.062], [4.98, 1.45, 5.635], [6.557, 4.398, 5.099]], "Zn": [[0.642, 6.731, 6.997], [5.197, 10.39, 3.446], [4.917, 8.997, 0.955], [5.474, 2.58, 7.556], [4.78, 10.778, 9.892], [9.279, 8.268, 4.563], [5.715, 5.285, 6.689], [8.194, 0.172, 8.126], [8.445, 3.485, 7.182], [4.768, 6.647, 3.03], [2.2, 4.392, 3.139], [7.856, 9.982, 2.982], [2.643, 9.338, 3.634], [2.332, 4.221, 6.928]]}}, "structure_relaxed_by_dft": {"cubic_cell_side_angstrom": 10.968, "positions_angstrom": {"Ga": [[0.694, 6.697, 4.084], [6.296, 5.46, 9.275], [3.214, 6.638, 5.6], [6.722, 0.732, 5.676], [7.934, 5.378, 4.35], [10.688, 3.694, 4.949]], "In": [[7.695, 10.898, 0.286], [6.516, 8.662, 8.878], [4.218, 10.624, 6.933], [10.604, 0.71, 3.24], [10.418, 1.702, 0.002], [2.969, 7.663, 8.926], [0.069, 4.731, 9.422], [4.272, 1.57, 1.68], [2.834, 1.912, 9.575], [0.336, 1.666, 7.541], [3.261, 4.818, 10.368], [2.428, 7.198, 1.193], [0.859, 9.691, 6.181], [7.956, 2.394, 3.157], [6.047, 8.404, 5.379], [1.757, 10.233, 0.626], [4.799, 3.491, 4.568], [2.576, 1.273, 4.795], [7.556, 7.019, 0.988], [10.507, 9.663, 8.987], [10.292, 4.961, 1.888], [8.821, 7.136, 7.253], [10.261, 8.395, 1.629], [5.75, 4.475, 1.369]], "O": [[6.542, 10.066, 6.596], [3.656, 5.452, 4.2], [2.025, 3.742, 8.892], [6.557, 6.081, 2.65], [3.151, 8.697, 10.832], [1.953, 7.861, 4.879], [0.948, 1.041, 9.493], [1.152, 10.747, 4.379], [7.828, 7.105, 5.305], [7.047, 0.595, 3.889], [6.657, 4.088, 8.049], [2.495, 6.237, 7.282], [9.972, 6.906, 3.37], [9.167, 4.6, 5.67], [6.109, 7.949, 10.808], [8.811, 1.276, 1.571], [8.494, 4.372, 2.847], [2.24, 0.379, 6.74], [4.459, 9.181, 8.467], [0.697, 0.871, 1.478], [9.592, 2.014, 4.515], [5.738, 10.852, 1.256], [0.095, 9.255, 10.856], [10.415, 8.052, 6.062], [10.725, 3.741, 0.214], [4.211, 3.871, 6.595], [3.487, 0.182, 3.037], [6.961, 6.757, 8.112], [9.697, 9.762, 3.419], [4.431, 1.215, 8.448], [3.908, 5.514, 1.345], [6.412, 8.859, 3.428], [1.167, 2.784, 5.938], [3.208, 2.767, 3.418], [3.347, 0.479, 0.052], [7.483, 1.694, 7.037], [10.312, 6.239, 8.308], [1.284, 8.711, 8.033], [4.518, 5.953, 9.221], [8.596, 8.956, 8.363], [1.306, 8.787, 2.172], [7.041, 5.127, 10.899], [0.856, 5.351, 5.348], [9.575, 6.569, 0.722], [10.056, 3.189, 8.246], [6.64, 10.69, 9.476], [3.923, 8.206, 2.452], [1.281, 5.963, 2.418], [1.741, 6.239, 10.286], [0.346, 3.606, 3.188], [10.291, 10.861, 7.203], [9.215, 0.418, 9.836], [4.919, 6.945, 6.184], [4.18, 9.553, 5.134], [5.855, 2.824, 2.588], [8.283, 9.089, 1.205], [4.189, 3.042, 0.064], [4.943, 1.437, 5.603], [6.556, 4.377, 5.095]], "Zn": [[0.656, 6.736, 6.993], [5.192, 10.366, 3.421], [4.921, 8.979, 0.951], [5.483, 2.571, 7.554], [4.767, 10.754, 9.882], [9.241, 8.285, 4.55], [5.713, 5.284, 6.686], [8.186, 0.159, 8.097], [8.426, 3.489, 7.167], [4.763, 6.624, 3.04], [2.176, 4.383, 3.169], [7.854, 9.991, 2.959], [2.649, 9.327, 3.628], [2.332, 4.2, 6.916]]}}, "run_times": ["r²SCAN response to a field in our DFT code, 4 runs (98 to 103 atoms): 27 to 31 s each on one H100."]}